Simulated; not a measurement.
{"formula": "Ba2CuO2Cl", "space_group": "R-3m", "property": "lattice thermal conductivity", "of": {"temperature_K": 300}, "method": {"name": "the phonons' Boltzmann equation with three-phonon, four-phonon and isotope scattering, and wave-like tunnelling between branches, on forces from r²SCAN", "program": "The DFT code, phono3py 4.13 and FourPhonon 1.3, with our own scripts for the force constants", "known_error": "In our test of r²SCAN near 300 K on 44 crystals that are bonded in three dimensions, it lay typically 13% above single crystals' measured values and 50% above polycrystals', and one in ten was off by a factor of 2."}, "notes": ["The conductivity is a mean over directions, for the perfect lattice as it is at 0 K, whether or not that survives to this temperature.", "The force constants were fitted to the forces in 124 randomly displaced supercells, with Born charges found by perturbation theory with r²SCAN.", "The strongest bonds set the cubic forces' share, which says little of a loosely held atom.", "The carriers' medians are weighted by the heat that each mode carries, and that of the free path needn't be the product of the other two. These medians follow whichever modes still carry the heat, so more scattering can raise them.", "Branches are counted from the lowest at each wavevector.", "The phonons' mesh has 2,025 wavevectors, and a listed mode's share of the heat is that of all its equivalent wavevectors together. The modes nearest Γ also stand for the longer waves that the mesh misses, so their shares, and those of the lowest frequencies, depend on the mesh.", "Tunnelling between branches is in the conductivity, and is left out of the shares of the heat and of the medians.", "The grains' walls are taken to scatter every phonon. The values by axis within one grain have the bulk crystal's tunnelling.", "Wavevectors q are in the reciprocal axes of the conventional cell.", "The remaining notes are on the crystal's structure and ground state.", "r²SCAN puts Cu's and Ag's filled d levels too high, so such a compound's gap is typically 0.8 to 1.5 eV too narrow, and can close."], "structure": {"cell": {"a": 4.282, "c": 28.382}, "sites": [["Ba", "6c", 0, 0, 0.2456], ["Cu", "3a", 0, 0, 0], ["O", "6c", 0, 0, 0.063], ["Cl", "3b", 0, 0, 0.5]], "relaxed_in": "r²SCAN", "starting_structure": "a measured one from the Crystallography Open Database"}, "values": {"conductivity_W_per_m_K": 3.6, "conductivity_by_axis_W_per_m_K": {"a": 3.9, "b": 3.9, "c": 3.0}, "isotopically_pure_conductivity_W_per_m_K": 3.6, "conductivity_in_100_nm_grains_W_per_m_K": 2.7, "conductivity_by_axis_within_one_100_nm_grain_W_per_m_K": {"a": 3.0, "b": 3.0, "c": 2.1}, "frequency_below_which_heat_is_carried_in_100_nm_grains_cm-1": {"50%": 58, "90%": 115}, "percent_of_heat_by_the_lowest_three_branches_in_100_nm_grains": 56, "lattice_thermal_diffusivity_mm2_per_s": 2.4, "isochoric_heat_capacity_MJ_per_m3_K": 1.48, "heat_carriers": {"median_free_path_nm": 17, "median_speed_km_per_s": 1.8, "median_lifetime_ps": 9.1, "percent_of_heat_capacity_that_carries_half_the_heat": 3.9}, "frequency_below_which_heat_is_carried_cm-1": {"50%": 51, "90%": 98}, "percent_of_heat_by_frequency_cm-1": {"0 to 20": 14, "20 to 40": 20, "40 to 60": 26, "60 to 80": 20, "80 to 100": 9, "100 to 120": 2, "120 to 140": 1, "140 to 160": 1, "over 160": 4}, "percent_of_heat_by_branch": {"1": 22, "2": 19, "3": 22, "4": 15, "5": 11, "6": 3, "7 to 18": 8}, "modes_that_carry_the_most_heat": [{"branch": 2, "at": "q = (1/15, 0, 1/3)", "equivalent_wavevectors": 6, "frequency_cm-1": 14, "speed_km_per_s": 2.0, "lifetime_ps": 180, "percent_of_heat": 2.8}, {"branch": 3, "at": "q = (1/15, 0, 0)", "equivalent_wavevectors": 6, "frequency_cm-1": 24, "speed_km_per_s": 4.0, "lifetime_ps": 33, "percent_of_heat": 2.6}, {"branch": 1, "at": "q = (1/15, 0, 1/3)", "equivalent_wavevectors": 6, "frequency_cm-1": 11, "speed_km_per_s": 1.6, "lifetime_ps": 240, "percent_of_heat": 2.5}, {"branch": 3, "at": "q = (0, 1/15, 1/3)", "equivalent_wavevectors": 6, "frequency_cm-1": 26, "speed_km_per_s": 3.6, "lifetime_ps": 38, "percent_of_heat": 1.9}, {"branch": 1, "at": "q = (0, 1/15, 2/3)", "equivalent_wavevectors": 6, "frequency_cm-1": 20, "speed_km_per_s": 2.1, "lifetime_ps": 110, "percent_of_heat": 1.4}, {"branch": 3, "at": "q = (0, 0, 1/3)", "equivalent_wavevectors": 2, "frequency_cm-1": 15, "speed_km_per_s": 3.9, "lifetime_ps": 78, "percent_of_heat": 1.2}, {"branch": 1, "at": "q = (1/15, 1/15, 1/3)", "equivalent_wavevectors": 12, "frequency_cm-1": 19, "speed_km_per_s": 1.9, "lifetime_ps": 52, "percent_of_heat": 1.1}, {"branch": 2, "at": "q = (1/15, 0, 0)", "equivalent_wavevectors": 6, "frequency_cm-1": 12, "speed_km_per_s": 2.0, "lifetime_ps": 58, "percent_of_heat": 1.1}], "heat_capacity_weighted_anharmonic_linewidth_percent_of_frequency": 2.6, "cubic_forces_at_classical_thermal_displacements_percent_of_harmonic": 22, "four_phonon_percent_of_heat_carrying_phonons_scattering": 11, "tunnelling_percent_of_conductivity": 3}, "ground_state": {"method": "r²SCAN", "program": "dft", "energy_above_hull_meV_per_atom": 0, "magnetic_order": "none"}, "notes_on_the_results": {"notes": ["The conductivity would be 14% higher without four-phonon scattering, and 2% lower in the relaxation-time approximation.", "Our own correction for the longest sound waves, which phono3py's mesh samples poorly, gives 6% of the conductivity.", "Tunnelling isn't calculated again for the mean values without four-phonon scattering, with one isotope of each element and in grains, but is held at 0.11 W/(m K).", "By the fitted force constants, the lowest optical mode at Γ is 46 cm⁻¹, moving the atoms mostly perpendicular to c, with 90% of its kinetic energy on Ba; and the lowest mode of the waves that double the cell, at q = (0, 0, 3/2), is 28 cm⁻¹, moving the atoms mostly perpendicular to c, with 80% of its kinetic energy on Ba and 11% on Cl. Under 40 cm⁻¹ the fit can be off by tens of cm⁻¹, and can hide a weak instability.", "A separate calculation of its harmonic spectrum, by frozen waves, found no imaginary mode at its own wavevectors."]}, "run_times": {"this_property": ["Drawing of randomly displaced supercells: 1 s on 4 vCPUs (AMD EPYC).", "r²SCAN single point, 128 runs: from 10 s (18 atoms, 2×2×2 k-mesh) to 27 s (30 atoms, 2×2×2 k-mesh) on 4 vCPUs (AMD EPYC), summing to 37 min.", "r²SCAN DFPT permittivity and Born charges with their ground state (6 atoms, 100 k-points, further k-points of its own for the field's response): 25 s on 4 vCPUs (AMD EPYC).", "phono3py and FourPhonon, phonon Boltzmann transport with three-phonon scattering and randomly sampled four-phonon processes, after a fit of force constants to given forces (6 atoms, 2,025 three-phonon q-points): 2.3 min on 16 vCPUs (Intel Xeon).", "Together these used 3.1 vCPU-hours."]}}